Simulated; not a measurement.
{"formula": "RuAsTe", "space_group": "P2_1", "property": "spin–orbit splittings at the band edges", "method": {"name": "r²SCAN with spin–orbit coupling", "program": "dft", "known_error": "In our tests on 11 semiconductors with no atom heavier than tellurium, r²SCAN's split-off energies were typically 5% under the measured ones (in Carrier and Wei, arXiv:cond-mat/0403409), while its gaps are usually too narrow, and its spin splittings have had only one test against measurement (Sakano et al., arXiv:1205.3005)."}, "notes": ["The bands, and so the gap, were made self-consistent with spin–orbit coupling, with no atom moved.", "Coordinates of k are in the reciprocal axes of the conventional cell."], "caution": "The crystal's structure or ground state is in some doubt; see the notes after the results.", "structure": {"cell": {"a": 6.37, "b": 6.333, "c": 6.458, "beta": 113.32}, "sites": [["Ru", "2a", 0.2182, 0, 0.4665], ["Ru", "2a", 0.2312, 0.4988, 0.9495], ["As", "2a", 0.1501, 0.3526, 0.5772], ["As", "2a", 0.3534, 0.8596, 0.8699], ["Te", "2a", 0.1607, 0.1251, 0.0689], ["Te", "2a", 0.3476, 0.621, 0.3788]], "relaxed_in": "r²SCAN", "starting_structure": "a calculated one from the Alexandria database"}, "values": {"r²SCAN_gap_without_the_coupling_eV": 0.98, "r²SCAN_gap_with_the_coupling_eV": 0.97, "valence_top_at": "zone-boundary point k = (0.5, 0, 0)", "conduction_bottom_at": "Γ", "valence_spin_splitting_meV": 0, "valence_spin_splitting_coefficient_α_eV_Å": 0.09, "conduction_spin_splitting_meV": 0, "conduction_spin_splitting_coefficient_α_eV_Å": "under 0.05"}, "ground_state": {"method": "r²SCAN", "program": "dft", "energy_above_hull_meV_per_atom": 82, "magnetic_order": "none"}, "notes_on_the_results": {"notes": ["Without the coupling, neither edge is a threefold level that lies clear of the other bands, so no split-off energy is given.", "Spins at the valence edge: the band's two branches lie within 1 meV of each other. Near the zone-boundary point k = (0.5, 0, 0) they part by 2αk, with a linear coefficient α of 0.09 eV Å along [2 0 −3], under 0.05 along [0 1 0], and next to nothing at right angles to both. The spins point towards the point or away from it, in a radial pattern, one way where k lies along [1 0 −2] and the other way where it lies across that. Their component along any one axis makes up at most 83% of their squared length, with each direction of k weighted by its splitting squared. Rashba's pattern makes up 2% of the spins' squared length, with the same weights.", "Spins at the conduction edge: the band's two branches lie within 1 meV of each other. Near Γ they have no splitting that is linear in k, or one with a coefficient under 0.05 eV Å. The fit gives about 0.033, which is too small to be resolved here.", "The remaining notes are on the crystal's structure and ground state.", "The crystal lies 82 meV per atom above another structure of this formula, one from the Materials Project in space group P2_1/c.", "Without spin–orbit coupling, a narrow gap in r²SCAN of a compound of Sb, Te, Hg or Tl can be too wide as well as too narrow."]}, "run_times": {"this_property": ["r²SCAN+SOC single point with band energies (12 atoms, 72 k-points, with a search for the band edges over many further k-points): 61 s on 16 vCPUs (AMD EPYC)."]}}